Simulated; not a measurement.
{"formula": "Sn6PSe3S2", "space_group": "C2/m", "property": "Bader charges", "method": {"name": "r²SCAN+rVV10, with Bader's analysis of the density", "program": "our DFT code", "known_error": "In our tests on over 100 crystals, our DFT code's and VASP's mean charges of an element differed by 0.01 e in the median, and by about 0.3 e at most, in perchlorates, where our DFT code's match a calculation with all the electrons."}, "notes": ["A Bader charge is not an oxidation state: in a salt it's usually smaller, and in an alloy it also counts how the atoms share the space.", "Our own script averages the atoms' charges, and gives any maximum of the density on a bond between two like atoms of a non-metal or metalloid to those atoms.", "Electrons between the atoms, as in an electride, count as an atom's unless the density has a maximum there.", "The values leave out spin–orbit coupling."], "values": {"mean_charges_e": {"Sn": 0.95, "P": -1.03, "Se": -0.88, "S": -1.02}, "mean_basin_volumes_Å3": {"Sn": 22.2, "P": 25.4, "Se": 28.9, "S": 26.0}}, "structure": {"cell": {"a": 7.135, "b": 12.358, "c": 7.146, "beta": 109.24}, "sites": [["Sn", "4i", 0.2442, 0, 0.7595], ["Sn", "8j", 0.2404, 0.162, 0.2347], ["P", "2a", 0, 0, 0], ["Se", "2d", 0, 0.5, 0.5], ["Se", "4h", 0, 0.1631, 0.5], ["S", "4g", 0, 0.3304, 0]], "relaxed_in": "r²SCAN+rVV10", "starting_structure": "a calculated one from the Alexandria database"}, "ground_state": {"method": "r²SCAN+rVV10", "program": "our DFT code", "energy_above_hull_meV_per_atom": 73, "magnetic_order": "none"}, "run_times": {"this_property": ["Our DFT code, r²SCAN+rVV10 single point with Bader charges (12 atoms, 288 k-points): 19 s on 16 vCPUs (AMD EPYC)."]}}